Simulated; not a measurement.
{"property": "adsorption energy", "adsorbate": "HI", "adsorbate_name": "hydrogen iodide", "adsorbate_formula": "HI", "surface": "Ir(111), with a quarter layer of O in fcc hollows (2×2)", "series": ["Adsorption of the hydrogen halides on Ir(111), with a quarter layer of O in fcc hollows (2×2), changing the halogen"], "definition": "The energy of the slab with one adsorbate, less those of the relaxed clean slab and the free adsorbate, so that a negative one means binding. It has no zero-point, thermal or spin–orbit term.", "method": "Plane-wave PAW DFT, with a dipole correction and Gaussian smearing of 0.2 eV, extrapolated to none. r²SCAN+rVV10 relaxed the slabs at a cutoff of 570 eV with a shifted 2×2 mesh, and their energies are single points with a shifted 3×3 mesh. rev-vdW-DF2, vdW-DF2 and RPBE each relaxed the lowest structure and its references again, with no search of its own (so a looser form may be lower in it) and with the slab scaled to its own lattice, at 510 eV (570 for vdW-DF2). The free adsorbate is in a box, at Γ with 0.01 eV of smearing. The DFT code's cutoffs are the middle of a smooth edge, and its single points have its search for lower electronic states. The slab's runs have no spin.", "slab": "The slab was cut from the bulk crystal, with 4 atomic layers. The lowest 2 are held at the bulk's places. Its cell has 64 Ir and 4 O, and one adsorbate on one side, which is 0.98 per nm².", "search": "The learned potential PET-MAD with D3 and another learned potential proposed poses from 208 starts and 24 further moves. DFT took a few steps in 13 trials, and went on to relax 4. The search was for the whole molecule, and didn't look for its reactions, whose products may lie much lower. Starts were put in contact, so a barrier may lie between the gas and a structure here.", "known_errors": "This sort of face wasn't checked against measurements. On others r²SCAN+rVV10 mostly bound small adsorbates too strongly, with mean errors of 23% for atoms, radicals and CO on bare metals, 31% for other molecules there and 41% on bare conducting compounds. Against the RPA on its own structures, on Cu, Ru, Mo and TiN, r²SCAN+rVV10 bound molecules more strongly by 0.42 eV on average (44%, in 38 cases), and atoms and radicals by 0.45 eV (12%, in 17). rev-vdW-DF2 did so by 21% and 13%. In 70 random cases, two searches that were at least as thorough as this one differed by over 0.05 eV in five (by up to 1.2 eV, or about 50%), and in a sixth only one of them found a minimum with the molecule whole. So a lower structure is missed in a few per cent or more. In 25 cases, 1.3 to 2 times the area moved the energy by 0.02 eV on average (1%), and 0.19 at most. On ten metallic faces two more held layers moved CO's and O's energies by 0.06 eV on average (2%), and by 0.13 at most. ", "adsorption_energy_eV": {"r²SCAN+rVV10": -1.02, "rev-vdW-DF2": -0.88, "vdW-DF2": -0.5, "RPBE": -0.2}, "agreement": "The 4 functionals agree on the sign. They span 0.82 eV, or 80% of r²SCAN+rVV10's value.", "lower_product_from_another_start": {"about": "So in r²SCAN+rVV10 the whole adsorbate is at best metastable. The barrier to this wasn't calculated and may be high, and other products may lie lower.", "binding": "It is split into I (bonded to the surface's Ir) and H (bonded to the surface's O). Within the adsorbate 1 I–H bond opened. Within the slab 2 Ir–O bonds opened and 1 Ir–O bond formed.", "energy_from_the_same_zero_eV": {"r²SCAN+rVV10": -2.21, "rev-vdW-DF2": -1.99, "vdW-DF2": -1.21, "RPBE": -1.32}}, "in_r²SCAN+rVV10": {"geometry": {"about": "A bond here is a distance within 0.4 Å of the sum of two covalent radii, or 0.3 Å with H.", "binding": "Its I is bonded to 1 Ir of the surface. It donates 1 hydrogen bond.", "bonds_to_the_surface": {"adsorbate I to surface Ir": {"ang": [2.68], "bond_index_ICOBI": [0.36]}}, "hydrogen_bonds_ang": [{"adsorbate I–H···O": 2.25}], "height_of_its_lowest_I_over_the_outermost_O_ang": 1.48, "its_most_changed_bonds_free_and_adsorbed_ang": {"I–H": [[1.612, 1.638]]}, "largest_move_in_the_slab_but_for_H_ang": {"Ir": 0.08}, "shortest_distance_to_its_periodic_images_ang": 9.47}, "parts_of_the_energy_eV": {"straining_the_slab": 0.08, "straining_the_adsorbate": 0.01, "joining_the_two_in_those_shapes": -1.11}, "rVV10's_term_within_the_whole_eV": -0.34, "bader_charges_e": {"net_on_the_adsorbate's_atoms": 0.3, "at_its_closest_bonds_before_and_after": {"adsorbate I": [0.06, 0.3], "surface Ir": [-0.06, -0.07]}}, "dipole_of_the_free_adsorbate_debye": 0.48, "work_function_clean_and_covered_eV": [5.76, 5.0], "d_band_centre_of_the_clean_site_from_the_fermi_level_eV": {"Ir": -2.27}, "vibrations": {"about": "Harmonic and unscaled. The slab is fixed but for atoms bonded to the adsorbate (unless 6.5 or more times as heavy as their partner), so some modes are partly the slab's. The zero-point change is with all of it fixed. The adsorbed list has only modes with over 12% of their kinetic energy on the adsorbate. Modes against the surface are rough, and those under 100 cm⁻¹ aren't listed.", "free_per_cm": [2319], "adsorbed_per_cm": [2133, 479, 218, 145], "change_of_zero_point_energy_on_adsorption_eV": 0.04}, "structure": {"about": "In Å, from the slab's nearest atom, with z along the outward normal.", "cell_ang": [[10.844, 0.0, 0.0], [-5.422, 9.391, 0.0], [0.0, 0.0, 25.0]], "adsorbate": ["I 2.71 -1.56 1.47", "H 1.30 -0.75 1.67"], "nearest_atoms_of_the_slab": ["O 0.00 0.00 0.00", "Ir 2.71 -1.56 -1.21", "Ir -0.02 -1.63 -1.23", "Ir 1.40 0.83 -1.23", "O 2.70 -4.70 -0.02", "O 5.42 0.01 -0.02", "Ir 4.13 -3.89 -1.22", "Ir 5.44 -1.63 -1.22", "Ir 1.28 -3.89 -1.23", "Ir 4.01 0.83 -1.23"]}}, "as_the_other_functionals_relaxed_it": {"rev-vdW-DF2": {"lattice_longer_by_percent": 0.6, "bond_from_its_I_to_Ir_ang": 2.71}, "vdW-DF2": {"lattice_longer_by_percent": 4.0, "binding": "Its I is bonded to 1 Ir of the surface.", "bond_from_its_I_to_Ir_ang": 2.96}, "RPBE": {"lattice_longer_by_percent": 1.4, "binding": "Its I is bonded to 1 Ir of the surface.", "bond_from_its_I_to_Ir_ang": 2.78}}, "orbital_levels_from_the_vacuum_eV": {"about": "An empty level within 1.2 eV of the vacuum is left out.", "r²SCAN+rVV10": {"free_adsorbate": {"highest_filled": -7.08, "lowest_empty": -1.46}}}, "runs_below": "They are those on the slab with its adsorbate, and any that ran out of memory. The references' had like inputs, and are left out with their warnings. The first steps were stopped after six on purpose, which the DFT code can call a failure.", "run_times": ["relaxations with a learned potential, and not DFT (70 atoms): 17 s on one shared H100.", "search for poses with the learned potential PET-MAD-S 1.6.0 and D3 (70 atoms): 475 s on 16 vCPUs (Intel Xeon).", "r²SCAN+rVV10 first steps from several poses in the DFT code, 4 runs (70 atoms): 492 to 1,496 s each on 8 vCPUs (AMD EPYC, Intel Xeon).", "r²SCAN+rVV10 relaxation, 2 runs (70 atoms): 252 to 416 s each on 8 vCPUs (AMD EPYC).", "r²SCAN+rVV10 forces at displaced structures, for vibrations, in the DFT code (70 atoms): 2,546 s on 8 vCPUs (Intel Xeon).", "r²SCAN+rVV10 single point, 2 runs (70 atoms): 670 to 754 s each on 8 vCPUs (AMD EPYC, Intel Xeon).", "rev-vdW-DF2 relaxation, 2 runs (70 atoms): 120 to 178 s each on 8 vCPUs (AMD EPYC).", "rev-vdW-DF2 single point, 2 runs (70 atoms): 130 to 225 s each on 8 vCPUs (AMD EPYC, Intel Xeon).", "vdW-DF2 relaxation, 2 runs (70 atoms): 266 to 663 s each on 8 vCPUs (AMD EPYC, Intel Xeon).", "vdW-DF2 single point, 2 runs (70 atoms): 120 to 148 s each on 8 vCPUs (AMD EPYC).", "RPBE relaxation, 2 runs (70 atoms): 159 to 172 s each on 8 vCPUs (AMD EPYC, Intel Xeon).", "RPBE single point, 2 runs (70 atoms): 95 to 191 s each on 8 vCPUs (AMD EPYC, Intel Xeon)."]}